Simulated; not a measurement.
{"material": "TiGe₂ on diamond(001)", "family": "contacts to diamond", "design": {"semiconductor": "diamond", "face": "(001)", "contact": "TiGe2", "termination": null}, "name": "TiGe₂ on diamond(001)", "semiconductor": "diamond", "semiconductor_face": "(001)", "contact": "TiGe2", "contact_structure": "C54", "contact_space_group": "Fddd", "spin": "none, so any magnetic order is left out", "terminating_element": null, "segregated_element": null, "method": "Periodic cells of alternating semiconductor and contact, each with two interfaces and its own orientation of the contact, which takes the strain. The learned potential PET-MAD chose each cell's endings and arrangement. Our DFT code then relaxed all but the semiconductor's middle in r²SCAN (PAW, 480 eV). A barrier joins r²SCAN's Fermi level to the bulk's HSE06 band edges through the electrostatic potential in that middle, with spin–orbit coupling in the valence edge. It and the interface energy are means of the cell's two interfaces. The interface energy is against the bulk semiconductor and the strained contact, whose strain energy is the learned potential's, at the chemical potentials given, and against the pure element for any added atoms. A relaxation has settled once its forces are under 0.12 eV/Å and the next step promises under 0.03 eV, or once they are under 0.35 eV/Å and two steps have gained under 0.03 eV.", "check_against_measurements": {"summary": "This method failed its comparison with measurements on such contacts. Against published hole barriers of 38 contacts on bare or terminated diamond, it was 0.62 eV off (root mean square), and 0.31 eV too high on average. The difference between two contacts or terminations was 0.66 eV off, which ties with the 0.67 eV of predicting none. Compounds and interface energies are unchecked. That comparison came before terminated faces were made to keep their order, and a rerun of most of those cases was no better. The calculated gap is 5.30 eV, against a measured 5.47 (as quoted by Baumann and Nemanich, Journal of Applied Physics 83, 2072, 1998). So these values are this method's, and aren't known to be a real contact's.", "properties": {}}, "notes": ["every interface is clean and at 0 K; the search lets the outer 3 to 4 Å of each crystal mix, which for a reactive metal can take up most or all of the contact, as that may be only 11 Å thick", "the search is short and can miss the lowest arrangement, and the barriers have no image lowering or band bending", "the k-mesh is shifted to leave out the zone's centre, so states at a band's very edge aren't sampled; a negative barrier means that the Fermi level lies in the band, and its size is rough", "VASP supplied the band edges' small steps from the k-mesh to the true extrema, and the spin–orbit shift"], "caution": "Some of these results are doubtful; see the notes after them.", "electron_barrier_eV": 3.71, "hole_barrier_eV": 1.58, "hse06_band_gap_eV": 5.3, "interface_energy_J_per_m2": 3.79, "values_are": "means over the cells", "cells_without_a_result": 0, "barrier_standard_error_eV": 0.08, "barrier_standard_error_is": "from the 0.14 eV by which such a contact's cells usually scatter", "chemical_potentials_against_the_elements_eV": {"C": 0.0, "Ti": -0.6, "Ge": -0.3}, "cells": [{"contact_face": "(111)", "contact_strains_percent": [3.1, 0.8], "area_angstrom2": 50.7, "formula": "C152Ge24Ti19", "electron_barrier_eV": 3.57, "hole_barrier_eV": 1.72, "interface_energy_J_per_m2": 3.69, "rough_electron_barriers_at_the_semiconductors_upper_and_lower_faces_from_the_field_in_its_middle_eV": [3.5, 3.65], "k_mesh": [6, 4, 1], "largest_force_eV_per_angstrom": 0.579, "relaxation_settled": false, "thickest_mixed_layer_angstrom": 0.0, "contact_atoms": 43, "contact_atoms_over_3.6_angstrom_from_the_semiconductors": 26, "structure_from_the_learned_potential": {"lattice_angstrom": [[-5.035, 0.0, 0.0], [-2.518, -10.071, 0.0], [0.96, 0.352, 30.879]], "species": ["Ge", "Ge", "Ge", "Ge", "Ge", "Ti", "Ti", "Ge", "Ti", "Ti", "Ti", "C", "C", "C", "C", "C", "C", "C", "C", "C", "C", "C", "C", "C", "C", "C", "C", "C", "C", "C", "C", "C", "C", "C", "C", "C", "C", "C", "C", "C", "C", "C", "C", "C", "C", "C", "C", "C", "C", "C", "C", "C", "C", "C", "C", "C", "C", "C", "C", "C", "C", "C", "C", "C", "C", "C", "C", "C", "C", "C", "C", "C", "C", "C", "C", "C", "C", "C", "C", "C", "C", "C", "C", "C", "C", "C", "C", "C", "C", "C", "C", "C", "C", "C", "C", "C", "C", "C", "C", "C", "C", "C", "C", "C", "C", "C", "C", "C", "C", "C", "C", "C", "C", "C", "C", "C", "C", "C", "C", "C", "C", "C", "C", "C", "C", "C", "C", "C", "C", "C", "C", "C", "C", "C", "C", "C", "C", "C", "C", "C", "C", "C", "C", "C", "C", "C", "C", "C", "C", "C", "C", "C", "C", "C", "C", "C", "C", "C", "C", "C", "C", "C", "C", "Ti", "Ti", "Ti", "Ti", "Ge", "Ti", "Ti", "Ge", "Ge", "Ge", "Ge", "Ge", "Ge", "Ge", "Ti", "Ti", "Ti", "Ti", "Ge", "Ge", "Ge", "Ge", "Ge", "Ge", "Ge", "Ge", "Ti", "Ti", "Ti", "Ti", "Ge", "Ge"], "cartesian_positions_angstrom": [[-5.137, -9.753, -11.693], [-3.723, -4.972, -11.525], [-4.314, -2.432, -11.484], [-5.153, -7.049, -11.156], [-2.533, -9.087, -10.541], [-1.215, -1.219, -10.016], [-2.532, -6.699, -9.752], [-3.714, -1.225, -9.381], [-5.068, -4.039, -9.284], [-2.547, -3.876, -9.248], [-5.036, -8.648, -9.12], [-1.264, -2.54, -8.074], [-1.27, -0.042, -8.059], [-3.795, -2.647, -8.005], [-6.284, -9.935, -7.975], [-6.329, -5.461, -7.971], [-3.763, -5.46, -7.965], [-3.769, -7.115, -7.948], [-6.322, -7.118, -7.945], [-2.534, -10.029, -7.206], [-5.055, -2.546, -7.186], [-2.523, -2.562, -7.18], [-5.023, -10.054, -7.158], [-5.043, -5.119, -7.139], [-5.042, -7.45, -7.12], [-2.531, -7.454, -7.1], [-2.523, -5.12, -7.089], [-5.048, -3.806, -6.252], [-5.043, -1.253, -6.259], [-2.524, -8.766, -6.269], [-2.513, -3.81, -6.245], [-2.527, -1.268, -6.252], [-5.018, -8.777, -6.235], [-2.519, -6.294, -6.123], [-5.038, -6.28, -6.144], [-1.27, -1.255, -5.366], [-3.787, -1.257, -5.367], [-3.779, -3.788, -5.358], [-6.295, -8.794, -5.362], [-3.768, -8.782, -5.347], [-1.258, -3.789, -5.355], [-6.296, -6.29, -5.285], [-3.777, -6.288, -5.284], [-3.786, -2.518, -4.463], [-6.291, -10.064, -4.467], [-1.259, 0.008, -4.462], [-1.254, -2.516, -4.459], [-3.776, -5.025, -4.437], [-3.776, -7.546, -4.428], [-6.292, -7.553, -4.438], [-6.295, -5.027, -4.434], [-5.036, -10.071, -3.561], [-5.036, -7.553, -3.561], [-5.036, -5.036, -3.561], [-2.518, -10.071, -3.561], [-2.518, -7.553, -3.561], [-2.518, -5.036, -3.561], [-2.518, -2.518, -3.561], [-5.036, -2.518, -3.561], [-5.036, -8.812, -2.67], [-5.036, -6.294, -2.67], [-5.036, -3.777, -2.67], [-2.518, -8.812, -2.67], [-2.518, -6.294, -2.67], [-2.518, -3.777, -2.67], [-2.518, -1.259, -2.67], [-5.036, -1.259, -2.67], [-1.259, -1.259, -1.78], [-3.777, -8.812, -1.78], [-3.777, -6.294, -1.78], [-3.777, -1.259, -1.78], [-6.294, -8.812, -1.78], [-6.294, -6.294, -1.78], [-1.259, -3.777, -1.78], [-3.777, -3.777, -1.78], [-3.777, -10.071, -0.89], [-3.777, -7.553, -0.89], [-3.777, -5.036, -0.89], [-3.777, 0.0, -0.89], [-6.294, -7.553, -0.89], [-6.294, -5.036, -0.89], [-1.259, -2.518, -0.89], [-3.777, -2.518, -0.89], [-5.036, -2.518, 0.0], [-2.518, -10.071, 0.0], [-2.518, -7.553, 0.0], [-2.518, -2.518, 0.0], [-5.036, -10.071, 0.0], [-5.036, -7.553, 0.0], [-5.036, -5.036, 0.0], [-2.518, -5.036, 0.0], [-5.036, -1.259, 0.89], [-2.518, -8.812, 0.89], [-2.518, -6.294, 0.89], [-2.518, -1.259, 0.89], [-5.036, -8.812, 0.89], [-5.036, -6.294, 0.89], [-5.036, -3.777, 0.89], [-2.518, -3.777, 0.89], [-3.777, -3.777, 1.78], [-3.777, -1.259, 1.78], [-6.294, -8.812, 1.78], [-1.259, -3.777, 1.78], [-1.259, -1.259, 1.78], [-3.777, -8.812, 1.78], [-3.777, -6.294, 1.78], [-6.294, -6.294, 1.78], [-3.777, -2.518, 2.67], [-6.294, -10.071, 2.67], [-6.294, -7.553, 2.67], [-1.259, -2.518, 2.67], [-3.777, -10.071, 2.67], [-3.777, -7.553, 2.67], [-3.777, -5.036, 2.67], [-1.259, -5.036, 2.67], [-2.518, -5.036, 3.561], [-2.518, -2.518, 3.561], [-5.036, -10.071, 3.561], [-5.036, -5.036, 3.561], [-5.036, -2.518, 3.561], [-2.518, -10.071, 3.561], [-2.518, -7.553, 3.561], [-5.036, -7.553, 3.561], [-5.033, -8.813, 4.442], [-5.036, -3.773, 4.443], [-2.522, -6.294, 4.448], [-5.031, -6.294, 4.446], [-2.519, -3.773, 4.447], [-2.519, -8.816, 4.444], [-5.043, -1.26, 4.454], [-2.523, -1.26, 4.459], [-6.29, -8.811, 5.317], [-6.298, -6.266, 5.318], [-3.781, -6.306, 5.353], [-3.782, -3.776, 5.341], [-1.262, -3.764, 5.33], [-3.774, -8.81, 5.346], [-3.781, -1.267, 5.332], [-1.258, -1.253, 5.37], [-6.29, -7.526, 6.17], [-3.783, -5.04, 6.213], [-1.259, -4.996, 6.214], [-6.289, -10.074, 6.196], [-3.786, -2.524, 6.221], [-3.768, -7.592, 6.242], [-1.269, -2.528, 6.25], [-3.786, -10.042, 6.261], [-2.528, -5.03, 7.127], [-2.457, -7.552, 7.129], [-5.034, -5.024, 7.142], [-5.083, -7.541, 7.133], [-7.504, -10.065, 7.157], [-5.023, -2.529, 7.165], [-5.086, -10.068, 7.164], [-2.554, -2.529, 7.171], [-2.484, -6.297, 7.913], [-5.071, -6.289, 7.936], [-4.97, -1.262, 7.978], [-2.615, -1.244, 7.997], [-2.69, -3.801, 8.047], [-4.916, -3.791, 8.057], [-5.39, -8.792, 8.028], [-2.127, -8.779, 8.042], [-1.316, -5.223, 9.163], [-3.714, -7.244, 9.223], [-1.342, -2.477, 9.219], [-3.672, -9.994, 9.228], [-3.854, -1.322, 9.8], [-3.916, -3.982, 10.134], [-5.96, -8.816, 10.348], [-5.144, -6.292, 11.093], [-1.528, -3.511, 11.528], [-3.22, -8.629, 11.546], [-2.65, -5.923, 11.619], [-1.916, -0.825, 11.661], [-4.167, -2.765, 12.664], [-5.449, -7.847, 13.058], [-4.17, -0.1, 13.202], [-5.429, -5.092, 13.329], [-2.922, -7.136, 14.074], [-1.572, -2.109, 14.052], [-2.929, -4.404, 14.358], [-4.091, -9.572, 14.476], [-4.074, -1.444, 15.471], [-5.42, -6.438, 15.492], [-5.348, -3.728, 15.815], [-6.644, -8.814, 15.691], [-1.534, -0.797, 16.76], [-2.946, -5.75, 16.682], [-4.091, -8.115, 16.941], [-2.767, -3.16, 17.001], [-5.405, -5.062, 18.124], [-4.202, 0.016, 17.972], [-5.806, -2.587, 18.922], [-6.6, -7.408, 18.163]]}, "structure_relaxed_in_r2scan": {"lattice_angstrom": [[-5.035, 0.0, 0.0], [-2.518, -10.071, 0.0], [0.888, 0.236, 30.956]], "species": ["Ge", "Ge", "Ge", "Ge", "Ge", "Ti", "Ti", "Ge", "Ti", "Ti", "Ti", "C", "C", "C", "C", "C", "C", "C", "C", "C", "C", "C", "C", "C", "C", "C", "C", "C", "C", "C", "C", "C", "C", "C", "C", "C", "C", "C", "C", "C", "C", "C", "C", "C", "C", "C", "C", "C", "C", "C", "C", "C", "C", "C", "C", "C", "C", "C", "C", "C", "C", "C", "C", "C", "C", "C", "C", "C", "C", "C", "C", "C", "C", "C", "C", "C", "C", "C", "C", "C", "C", "C", "C", "C", "C", "C", "C", "C", "C", "C", "C", "C", "C", "C", "C", "C", "C", "C", "C", "C", "C", "C", "C", "C", "C", "C", "C", "C", "C", "C", "C", "C", "C", "C", "C", "C", "C", "C", "C", "C", "C", "C", "C", "C", "C", "C", "C", "C", "C", "C", "C", "C", "C", "C", "C", "C", "C", "C", "C", "C", "C", "C", "C", "C", "C", "C", "C", "C", "C", "C", "C", "C", "C", "C", "C", "C", "C", "C", "C", "C", "C", "C", "C", "Ti", "Ti", "Ti", "Ti", "Ge", "Ti", "Ti", "Ge", "Ge", "Ge", "Ge", "Ge", "Ge", "Ge", "Ti", "Ti", "Ti", "Ti", "Ge", "Ge", "Ge", "Ge", "Ge", "Ge", "Ge", "Ge", "Ti", "Ti", "Ti", "Ti", "Ge", "Ge"], "cartesian_positions_angstrom": [[-5.157, -9.717, -11.725], [-3.713, -4.838, -11.572], [-3.978, -2.2, -11.524], [-5.133, -7.022, -11.226], [-2.508, -9.087, -10.542], [-1.223, -1.188, -10.112], [-2.539, -6.644, -9.801], [-3.746, -1.208, -9.352], [-5.028, -3.956, -9.348], [-2.54, -3.854, -9.213], [-5.115, -8.64, -9.162], [-1.253, -2.285, -8.029], [-1.26, -0.298, -8.029], [-3.796, -2.616, -7.985], [-6.264, -9.947, -7.957], [-6.32, -5.429, -7.987], [-3.758, -5.437, -7.977], [-3.77, -7.116, -7.968], [-6.31, -7.112, -7.967], [-2.51, -10.067, -7.183], [-5.041, -2.506, -7.143], [-2.525, -2.519, -7.152], [-5.024, -10.105, -7.132], [-5.038, -5.118, -7.144], [-5.03, -7.443, -7.12], [-2.521, -7.448, -7.118], [-2.52, -5.108, -7.101], [-5.058, -3.798, -6.268], [-5.023, -1.245, -6.233], [-2.532, -8.777, -6.296], [-2.503, -3.791, -6.264], [-2.54, -1.276, -6.22], [-5.008, -8.793, -6.263], [-2.518, -6.285, -6.133], [-5.043, -6.275, -6.149], [-1.267, -1.257, -5.357], [-3.783, -1.257, -5.346], [-3.775, -3.786, -5.365], [-6.297, -8.801, -5.38], [-3.762, -8.795, -5.369], [-1.267, -3.78, -5.347], [-6.291, -6.288, -5.287], [-3.784, -6.29, -5.291], [-3.78, -2.514, -4.462], [-6.294, -10.069, -4.465], [-1.258, 0.007, -4.465], [-1.254, -2.506, -4.454], [-3.782, -5.028, -4.441], [-3.777, -7.561, -4.443], [-6.297, -7.559, -4.448], [-6.291, -5.025, -4.437], [-5.036, -10.071, -3.561], [-5.036, -7.553, -3.561], [-5.036, -5.036, -3.561], [-2.518, -10.071, -3.561], [-2.518, -7.553, -3.561], [-2.518, -5.036, -3.561], [-2.518, -2.518, -3.561], [-5.036, -2.518, -3.561], [-5.036, -8.812, -2.67], [-5.036, -6.294, -2.67], [-5.036, -3.777, -2.67], [-2.518, -8.812, -2.67], [-2.518, -6.294, -2.67], [-2.518, -3.777, -2.67], [-2.518, -1.259, -2.67], [-5.036, -1.259, -2.67], [-1.259, -1.259, -1.78], [-3.777, -8.812, -1.78], [-3.777, -6.294, -1.78], [-3.777, -1.259, -1.78], [-6.294, -8.812, -1.78], [-6.294, -6.294, -1.78], [-1.259, -3.777, -1.78], [-3.777, -3.777, -1.78], [-3.777, -10.071, -0.89], [-3.777, -7.553, -0.89], [-3.777, -5.036, -0.89], [-3.777, 0.0, -0.89], [-6.294, -7.553, -0.89], [-6.294, -5.036, -0.89], [-1.259, -2.518, -0.89], [-3.777, -2.518, -0.89], [-5.036, -2.518, 0.0], [-2.518, -10.071, 0.0], [-2.518, -7.553, 0.0], [-2.518, -2.518, 0.0], [-5.036, -10.071, 0.0], [-5.036, -7.553, 0.0], [-5.036, -5.036, 0.0], [-2.518, -5.036, 0.0], [-5.036, -1.259, 0.89], [-2.518, -8.812, 0.89], [-2.518, -6.294, 0.89], [-2.518, -1.259, 0.89], [-5.036, -8.812, 0.89], [-5.036, -6.294, 0.89], [-5.036, -3.777, 0.89], [-2.518, -3.777, 0.89], [-3.777, -3.777, 1.78], [-3.777, -1.259, 1.78], [-6.294, -8.812, 1.78], [-1.259, -3.777, 1.78], [-1.259, -1.259, 1.78], [-3.777, -8.812, 1.78], [-3.777, -6.294, 1.78], [-6.294, -6.294, 1.78], [-3.777, -2.518, 2.67], [-6.294, -10.071, 2.67], [-6.294, -7.553, 2.67], [-1.259, -2.518, 2.67], [-3.777, -10.071, 2.67], [-3.777, -7.553, 2.67], [-3.777, -5.036, 2.67], [-1.259, -5.036, 2.67], [-2.518, -5.036, 3.561], [-2.518, -2.518, 3.561], [-5.036, -10.071, 3.561], [-5.036, -5.036, 3.561], [-5.036, -2.518, 3.561], [-2.518, -10.071, 3.561], [-2.518, -7.553, 3.561], [-5.036, -7.553, 3.561], [-5.035, -8.815, 4.445], [-5.035, -3.771, 4.446], [-2.522, -6.292, 4.448], [-5.037, -6.294, 4.452], [-2.522, -3.772, 4.452], [-2.52, -8.816, 4.45], [-5.037, -1.258, 4.461], [-2.516, -1.261, 4.459], [-6.291, -8.82, 5.322], [-6.298, -6.284, 5.327], [-3.776, -6.308, 5.357], [-3.783, -3.781, 5.342], [-1.258, -3.78, 5.336], [-3.781, -8.828, 5.352], [-3.777, -1.272, 5.344], [-1.26, -1.265, 5.376], [-6.289, -7.541, 6.174], [-3.78, -5.037, 6.22], [-1.269, -5.018, 6.216], [-6.298, -10.089, 6.2], [-3.774, -2.531, 6.234], [-3.773, -7.6, 6.255], [-1.267, -2.539, 6.249], [-3.773, -10.051, 6.281], [-2.536, -5.034, 7.133], [-2.451, -7.565, 7.124], [-5.038, -5.037, 7.13], [-5.083, -7.56, 7.13], [-7.493, -10.07, 7.158], [-5.024, -2.538, 7.16], [-5.094, -10.069, 7.158], [-2.542, -2.538, 7.171], [-2.505, -6.31, 7.915], [-5.034, -6.303, 7.932], [-5.006, -1.26, 7.978], [-2.561, -1.251, 7.996], [-2.646, -3.81, 8.067], [-4.95, -3.805, 8.06], [-5.416, -8.797, 8.036], [-2.097, -8.792, 8.042], [-1.311, -5.232, 9.172], [-3.713, -7.146, 9.299], [-1.336, -2.48, 9.232], [-3.654, -9.942, 9.288], [-3.839, -1.332, 9.728], [-3.916, -3.967, 10.112], [-5.88, -8.884, 10.409], [-5.183, -6.244, 11.112], [-1.586, -3.49, 11.572], [-3.19, -8.577, 11.581], [-2.682, -5.938, 11.637], [-1.875, -0.826, 11.716], [-4.211, -2.827, 12.694], [-5.487, -7.871, 13.033], [-4.228, -0.158, 13.163], [-5.606, -5.166, 13.377], [-2.981, -7.205, 14.135], [-1.685, -2.174, 14.086], [-3.076, -4.474, 14.42], [-4.18, -9.621, 14.483], [-4.19, -1.492, 15.42], [-5.503, -6.505, 15.542], [-5.481, -3.813, 15.813], [-6.732, -8.861, 15.741], [-1.644, -0.88, 16.715], [-3.003, -5.827, 16.74], [-4.184, -8.195, 16.997], [-2.964, -3.224, 17.035], [-5.463, -5.126, 18.134], [-4.249, -0.112, 17.954], [-5.529, -2.549, 18.587], [-6.726, -7.495, 18.277]]}}, {"contact_face": "(111)", "contact_strains_percent": [4.2, -0.2], "area_angstrom2": 50.7, "formula": "C152Ge25Ti17", "electron_barrier_eV": 3.78, "hole_barrier_eV": 1.52, "interface_energy_J_per_m2": 3.79, "k_mesh": [6, 4, 1], "largest_force_eV_per_angstrom": 0.267, "relaxation_settled": true, "thickest_mixed_layer_angstrom": 0.0, "contact_atoms": 42, "contact_atoms_over_3.6_angstrom_from_the_semiconductors": 26, "structure_from_the_learned_potential": {"lattice_angstrom": [[-5.035, 0.0, 0.0], [-2.518, -10.071, 0.0], [-2.328, -4.943, 30.98]], "species": ["Ge", "Ge", "Ge", "Ge", "Ge", "Ti", "Ti", "Ti", "Ge", "Ge", "Ti", "Ti", "C", "C", "C", "C", "C", "C", "C", "C", "C", "C", "C", "C", "C", "C", "C", "C", "C", "C", "C", "C", "C", "C", "C", "C", "C", "C", "C", "C", "C", "C", "C", "C", "C", "C", "C", "C", "C", "C", "C", "C", "C", "C", "C", "C", "C", "C", "C", "C", "C", "C", "C", "C", "C", "C", "C", "C", "C", "C", "C", "C", "C", "C", "C", "C", "C", "C", "C", "C", "C", "C", "C", "C", "C", "C", "C", "C", "C", "C", "C", "C", "C", "C", "C", "C", "C", "C", "C", "C", "C", "C", "C", "C", "C", "C", "C", "C", "C", "C", "C", "C", "C", "C", "C", "C", "C", "C", "C", "C", "C", "C", "C", "C", "C", "C", "C", "C", "C", "C", "C", "C", "C", "C", "C", "C", "C", "C", "C", "C", "C", "C", "C", "C", "C", "C", "C", "C", "C", "C", "C", "C", "C", "C", "C", "C", "C", "C", "C", "C", "C", "C", "C", "C", "Ti", "Ti", "Ti", "Ti", "Ge", "Ge", "Ge", "Ge", "Ge", "Ge", "Ge", "Ge", "Ti", "Ti", "Ti", "Ti", "Ge", "Ge", "Ge", "Ge", "Ge", "Ge", "Ge", "Ge", "Ti", "Ti", "Ti", "Ti", "Ge", "Ge"], "cartesian_positions_angstrom": [[-2.437, -7.153, -12.103], [-5.088, -6.158, -11.913], [-3.922, -1.685, -11.658], [-1.352, -0.927, -11.51], [-2.756, -4.013, -10.891], [-3.808, -8.406, -10.173], [-5.41, -3.669, -10.072], [-6.4, -6.326, -9.702], [-6.303, -8.932, -9.69], [-3.862, -5.779, -9.536], [-2.56, -1.391, -9.276], [-5.056, -1.152, -9.192], [-1.229, -4.604, -8.014], [-6.289, -7.576, -8.005], [-3.774, -8.034, -7.999], [-3.779, -9.718, -7.99], [-1.237, -2.899, -7.98], [-3.81, -2.918, -7.984], [-6.281, -10.06, -7.964], [-3.802, -4.586, -7.913], [-2.513, -7.624, -7.181], [-5.035, -7.632, -7.178], [-2.504, -4.92, -7.162], [-2.522, -2.596, -7.15], [-5.036, -10.029, -7.135], [-7.542, -10.046, -7.127], [-5.038, -2.593, -7.102], [-5.046, -4.924, -7.112], [-2.534, -6.278, -6.321], [-5.019, -6.283, -6.31], [-2.506, -1.273, -6.272], [-5.047, -1.274, -6.252], [-2.498, -8.808, -6.193], [-5.058, -8.805, -6.182], [-2.516, -3.774, -6.157], [-5.061, -3.773, -6.126], [-3.775, -6.277, -5.394], [-6.293, -6.298, -5.4], [-3.773, -1.264, -5.363], [-1.264, -1.272, -5.351], [-3.777, -8.809, -5.334], [-6.297, -8.816, -5.316], [-3.786, -3.768, -5.3], [-1.274, -3.768, -5.286], [-3.776, -7.539, -4.466], [-6.296, -7.547, -4.457], [-1.257, 0.002, -4.455], [-3.776, -0.004, -4.449], [-1.261, -5.045, -4.455], [-3.775, -5.041, -4.447], [-3.775, -2.508, -4.442], [-1.262, -2.516, -4.432], [-5.036, -10.071, -3.561], [-5.036, -7.553, -3.561], [-5.036, -5.036, -3.561], [-2.518, -10.071, -3.561], [-2.518, -7.553, -3.561], [-2.518, -5.036, -3.561], [-2.518, -2.518, -3.561], [-5.036, -2.518, -3.561], [-5.036, -8.812, -2.67], [-5.036, -6.294, -2.67], [-5.036, -3.777, -2.67], [-2.518, -8.812, -2.67], [-2.518, -6.294, -2.67], [-2.518, -3.777, -2.67], [-2.518, -1.259, -2.67], [-5.036, -1.259, -2.67], [-1.259, -1.259, -1.78], [-3.777, -8.812, -1.78], [-3.777, -6.294, -1.78], [-3.777, -1.259, -1.78], [-6.294, -8.812, -1.78], [-6.294, -6.294, -1.78], [-1.259, -3.777, -1.78], [-3.777, -3.777, -1.78], [-3.777, -10.071, -0.89], [-3.777, -7.553, -0.89], [-3.777, -5.036, -0.89], [-3.777, 0.0, -0.89], [-6.294, -7.553, -0.89], [-6.294, -5.036, -0.89], [-1.259, -2.518, -0.89], [-3.777, -2.518, -0.89], [-5.036, -2.518, 0.0], [-2.518, -10.071, 0.0], [-2.518, -7.553, 0.0], [-2.518, -2.518, 0.0], [-5.036, -10.071, 0.0], [-5.036, -7.553, 0.0], [-5.036, -5.036, 0.0], [-2.518, -5.036, 0.0], [-5.036, -1.259, 0.89], [-2.518, -8.812, 0.89], [-2.518, -6.294, 0.89], [-2.518, -1.259, 0.89], [-5.036, -8.812, 0.89], [-5.036, -6.294, 0.89], [-5.036, -3.777, 0.89], [-2.518, -3.777, 0.89], [-3.777, -3.777, 1.78], [-3.777, -1.259, 1.78], [-6.294, -8.812, 1.78], [-1.259, -3.777, 1.78], [-1.259, -1.259, 1.78], [-3.777, -8.812, 1.78], [-3.777, -6.294, 1.78], [-6.294, -6.294, 1.78], [-3.777, -2.518, 2.67], [-6.294, -10.071, 2.67], [-6.294, -7.553, 2.67], [-1.259, -2.518, 2.67], [-3.777, -10.071, 2.67], [-3.777, -7.553, 2.67], [-3.777, -5.036, 2.67], [-1.259, -5.036, 2.67], [-2.518, -5.036, 3.561], [-2.518, -2.518, 3.561], [-5.036, -10.071, 3.561], [-5.036, -5.036, 3.561], [-5.036, -2.518, 3.561], [-2.518, -10.071, 3.561], [-2.518, -7.553, 3.561], [-5.036, -7.553, 3.561], [-5.028, -6.301, 4.442], [-2.516, -3.78, 4.439], [-5.032, -3.773, 4.44], [-2.518, -8.809, 4.454], [-5.038, -1.253, 4.449], [-2.53, -6.301, 4.449], [-2.508, -1.254, 4.45], [-5.029, -8.813, 4.456], [-6.295, -6.292, 5.285], [-6.292, -8.822, 5.297], [-1.259, -3.746, 5.315], [-3.774, -1.286, 5.321], [-3.774, -3.802, 5.338], [-1.253, -1.226, 5.364], [-3.781, -6.301, 5.389], [-3.772, -8.805, 5.394], [-1.259, -5.021, 6.122], [-6.306, -7.556, 6.147], [-3.789, -0.008, 6.153], [-3.763, -2.602, 6.216], [-1.255, -2.443, 6.232], [-3.791, -5.041, 6.291], [-3.785, -7.555, 6.317], [-1.26, 0.018, 6.33], [-2.436, -5.029, 7.099], [-5.142, -5.032, 7.12], [-5.028, -2.53, 7.124], [-5.144, -7.562, 7.143], [-2.507, -2.511, 7.149], [-5.126, -10.051, 7.151], [-2.431, -7.549, 7.163], [-4.956, 0.006, 7.177], [-4.589, -1.275, 7.92], [-5.502, -6.271, 7.947], [-2.105, -6.266, 7.948], [-2.11, -3.793, 7.956], [-2.97, -1.259, 7.948], [-5.467, -3.797, 7.962], [-7.089, -8.809, 7.995], [-5.461, -8.796, 8.001], [-3.889, -7.246, 9.087], [-3.867, -2.784, 9.213], [-1.388, -5.042, 9.707], [-2.641, -0.035, 9.851], [-2.663, -9.36, 10.03], [-3.924, -5.017, 10.526], [-1.359, -2.475, 10.931], [-5.11, -7.691, 11.28], [-2.552, -7.038, 11.504], [-3.938, -1.721, 11.537], [-5.226, -4.82, 12.64], [-3.906, -10.081, 12.405], [-2.666, -4.159, 12.72], [-6.424, -9.351, 12.738], [-3.861, -7.279, 13.809], [-5.159, -2.246, 13.73], [-6.378, -6.708, 14.125], [-2.633, -1.619, 14.082], [-3.797, -4.688, 15.062], [-2.574, -9.691, 15.016], [-1.277, -3.877, 15.425], [-5.086, -8.984, 15.342], [-3.849, -1.972, 16.428], [-2.546, -6.944, 16.469], [-1.318, -1.276, 16.561], [-5.067, -6.277, 16.839], [-2.572, -4.382, 17.586], [-6.327, -9.274, 17.619], [-5.078, -3.744, 18.114], [-3.802, -8.785, 17.914]]}, "structure_relaxed_in_r2scan": {"lattice_angstrom": [[-5.035, 0.0, 0.0], [-2.518, -10.071, 0.0], [-2.447, -4.92, 30.959]], "species": ["Ge", "Ge", "Ge", "Ge", "Ge", "Ti", "Ti", "Ti", "Ge", "Ge", "Ti", "Ti", "C", "C", "C", "C", "C", "C", "C", "C", "C", "C", "C", "C", "C", "C", "C", "C", "C", "C", "C", "C", "C", "C", "C", "C", "C", "C", "C", "C", "C", "C", "C", "C", "C", "C", "C", "C", "C", "C", "C", "C", "C", "C", "C", "C", "C", "C", "C", "C", "C", "C", "C", "C", "C", "C", "C", "C", "C", "C", "C", "C", "C", "C", "C", "C", "C", "C", "C", "C", "C", "C", "C", "C", "C", "C", "C", "C", "C", "C", "C", "C", "C", "C", "C", "C", "C", "C", "C", "C", "C", "C", "C", "C", "C", "C", "C", "C", "C", "C", "C", "C", "C", "C", "C", "C", "C", "C", "C", "C", "C", "C", "C", "C", "C", "C", "C", "C", "C", "C", "C", "C", "C", "C", "C", "C", "C", "C", "C", "C", "C", "C", "C", "C", "C", "C", "C", "C", "C", "C", "C", "C", "C", "C", "C", "C", "C", "C", "C", "C", "C", "C", "C", "C", "Ti", "Ti", "Ti", "Ti", "Ge", "Ge", "Ge", "Ge", "Ge", "Ge", "Ge", "Ge", "Ti", "Ti", "Ti", "Ti", "Ge", "Ge", "Ge", "Ge", "Ge", "Ge", "Ge", "Ge", "Ti", "Ti", "Ti", "Ti", "Ge", "Ge"], "cartesian_positions_angstrom": [[-2.584, -7.051, -12.144], [-5.197, -6.185, -11.952], [-3.96, -1.718, -11.725], [-1.406, -0.863, -11.547], [-2.74, -4.0, -10.871], [-3.826, -8.363, -10.207], [-5.373, -3.685, -10.073], [-6.393, -6.31, -9.667], [-6.325, -8.912, -9.727], [-3.862, -5.784, -9.562], [-2.6, -1.382, -9.293], [-5.08, -1.17, -9.181], [-1.229, -4.624, -7.993], [-6.291, -7.579, -7.985], [-3.781, -8.029, -7.994], [-3.789, -9.679, -7.999], [-1.235, -2.921, -7.999], [-3.804, -2.924, -7.988], [-6.289, -10.022, -7.974], [-3.788, -4.62, -7.917], [-2.518, -7.631, -7.166], [-5.035, -7.626, -7.162], [-2.51, -4.933, -7.142], [-2.518, -2.602, -7.154], [-5.043, -10.024, -7.138], [-7.546, -10.026, -7.133], [-5.039, -2.604, -7.114], [-5.036, -4.935, -7.107], [-2.528, -6.283, -6.311], [-5.022, -6.282, -6.298], [-2.504, -1.272, -6.294], [-5.049, -1.274, -6.279], [-2.499, -8.811, -6.18], [-5.059, -8.811, -6.179], [-2.512, -3.773, -6.156], [-5.04, -3.774, -6.131], [-3.774, -6.281, -5.382], [-6.295, -6.297, -5.394], [-3.774, -1.267, -5.376], [-1.261, -1.271, -5.368], [-3.778, -8.814, -5.321], [-6.296, -8.815, -5.308], [-3.774, -3.768, -5.294], [-1.261, -3.771, -5.29], [-3.775, -7.543, -4.459], [-6.295, -7.546, -4.454], [-1.26, -0.008, -4.454], [-3.776, -0.007, -4.45], [-1.262, -5.047, -4.45], [-3.774, -5.034, -4.447], [-3.775, -2.512, -4.441], [-1.26, -2.511, -4.437], [-5.036, -10.071, -3.561], [-5.036, -7.553, -3.561], [-5.036, -5.036, -3.561], [-2.518, -10.071, -3.561], [-2.518, -7.553, -3.561], [-2.518, -5.036, -3.561], [-2.518, -2.518, -3.561], [-5.036, -2.518, -3.561], [-5.036, -8.812, -2.67], [-5.036, -6.294, -2.67], [-5.036, -3.777, -2.67], [-2.518, -8.812, -2.67], [-2.518, -6.294, -2.67], [-2.518, -3.777, -2.67], [-2.518, -1.259, -2.67], [-5.036, -1.259, -2.67], [-1.259, -1.259, -1.78], [-3.777, -8.812, -1.78], [-3.777, -6.294, -1.78], [-3.777, -1.259, -1.78], [-6.294, -8.812, -1.78], [-6.294, -6.294, -1.78], [-1.259, -3.777, -1.78], [-3.777, -3.777, -1.78], [-3.777, -10.071, -0.89], [-3.777, -7.553, -0.89], [-3.777, -5.036, -0.89], [-3.777, 0.0, -0.89], [-6.294, -7.553, -0.89], [-6.294, -5.036, -0.89], [-1.259, -2.518, -0.89], [-3.777, -2.518, -0.89], [-5.036, -2.518, 0.0], [-2.518, -10.071, 0.0], [-2.518, -7.553, 0.0], [-2.518, -2.518, 0.0], [-5.036, -10.071, 0.0], [-5.036, -7.553, 0.0], [-5.036, -5.036, 0.0], [-2.518, -5.036, 0.0], [-5.036, -1.259, 0.89], [-2.518, -8.812, 0.89], [-2.518, -6.294, 0.89], [-2.518, -1.259, 0.89], [-5.036, -8.812, 0.89], [-5.036, -6.294, 0.89], [-5.036, -3.777, 0.89], [-2.518, -3.777, 0.89], [-3.777, -3.777, 1.78], [-3.777, -1.259, 1.78], [-6.294, -8.812, 1.78], [-1.259, -3.777, 1.78], [-1.259, -1.259, 1.78], [-3.777, -8.812, 1.78], [-3.777, -6.294, 1.78], [-6.294, -6.294, 1.78], [-3.777, -2.518, 2.67], [-6.294, -10.071, 2.67], [-6.294, -7.553, 2.67], [-1.259, -2.518, 2.67], [-3.777, -10.071, 2.67], [-3.777, -7.553, 2.67], [-3.777, -5.036, 2.67], [-1.259, -5.036, 2.67], [-2.518, -5.036, 3.561], [-2.518, -2.518, 3.561], [-5.036, -10.071, 3.561], [-5.036, -5.036, 3.561], [-5.036, -2.518, 3.561], [-2.518, -10.071, 3.561], [-2.518, -7.553, 3.561], [-5.036, -7.553, 3.561], [-5.025, -6.296, 4.454], [-2.518, -3.776, 4.451], [-5.034, -3.776, 4.448], [-2.524, -8.814, 4.455], [-5.035, -1.257, 4.456], [-2.529, -6.296, 4.449], [-2.518, -1.256, 4.455], [-5.025, -8.814, 4.452], [-6.298, -6.294, 5.292], [-6.291, -8.819, 5.298], [-1.256, -3.753, 5.325], [-3.776, -1.279, 5.335], [-3.777, -3.803, 5.349], [-1.258, -1.226, 5.363], [-3.775, -6.301, 5.396], [-3.776, -8.818, 5.4], [-1.268, -5.029, 6.142], [-6.295, -7.559, 6.143], [-3.776, -0.001, 6.167], [-3.773, -2.594, 6.225], [-1.262, -2.443, 6.234], [-3.782, -5.041, 6.304], [-3.774, -7.559, 6.311], [-1.256, 0.008, 6.342], [-2.444, -5.03, 7.121], [-5.131, -5.033, 7.127], [-5.033, -2.517, 7.123], [-5.133, -7.555, 7.129], [-2.512, -2.522, 7.141], [-5.122, -10.064, 7.156], [-2.419, -7.548, 7.141], [-4.944, 0.006, 7.175], [-4.607, -1.266, 7.951], [-5.487, -6.278, 7.959], [-2.106, -6.278, 7.954], [-2.114, -3.789, 7.968], [-2.937, -1.276, 7.97], [-5.478, -3.789, 7.959], [-7.099, -8.803, 8.002], [-5.444, -8.801, 8.0], [-3.882, -7.298, 9.08], [-3.966, -2.757, 9.25], [-1.361, -5.032, 9.723], [-2.612, -0.088, 9.859], [-2.618, -9.34, 10.08], [-3.871, -5.012, 10.521], [-1.292, -2.491, 10.938], [-5.07, -7.653, 11.297], [-2.504, -7.026, 11.503], [-3.863, -1.738, 11.574], [-5.212, -4.817, 12.587], [-3.867, -10.112, 12.404], [-2.638, -4.113, 12.734], [-6.383, -9.351, 12.724], [-3.852, -7.276, 13.786], [-5.142, -2.274, 13.745], [-6.358, -6.661, 14.124], [-2.609, -1.568, 14.094], [-3.842, -4.655, 15.044], [-2.578, -9.636, 15.015], [-1.317, -3.891, 15.407], [-5.089, -8.964, 15.35], [-3.903, -1.982, 16.367], [-2.593, -6.968, 16.405], [-1.367, -1.234, 16.563], [-5.111, -6.248, 16.816], [-2.644, -4.383, 17.566], [-6.367, -9.368, 17.593], [-5.199, -3.642, 18.049], [-3.853, -8.699, 17.928]]}}, {"contact_face": "(012)", "contact_strains_percent": [4.2, -0.0], "area_angstrom2": 50.7, "formula": "C160Ge24Ti16", "electron_barrier_eV": 3.79, "hole_barrier_eV": 1.5, "interface_energy_J_per_m2": 3.89, "rough_electron_barriers_at_the_semiconductors_upper_and_lower_faces_from_the_field_in_its_middle_eV": [3.89, 3.7], "k_mesh": [6, 4, 1], "largest_force_eV_per_angstrom": 0.272, "relaxation_settled": true, "thickest_mixed_layer_angstrom": 0.0, "contact_atoms": 40, "contact_atoms_over_3.6_angstrom_from_the_semiconductors": 25, "structure_from_the_learned_potential": {"lattice_angstrom": [[-5.035, 0.0, 0.0], [-2.518, -10.071, 0.0], [2.457, 0.511, 31.106]], "species": ["Ge", "Ti", "Ge", "Ge", "Ti", "Ge", "Ti", "Ge", "Ge", "Ge", "Ti", "Ti", "Ti", "C", "C", "C", "C", "C", "C", "C", "C", "C", "C", "C", "C", "C", "C", "C", "C", "C", "C", "C", "C", "C", "C", "C", "C", "C", "C", "C", "C", "C", "C", "C", "C", "C", "C", "C", "C", "C", "C", "C", "C", "C", "C", "C", "C", "C", "C", "C", "C", "C", "C", "C", "C", "C", "C", "C", "C", "C", "C", "C", "C", "C", "C", "C", "C", "C", "C", "C", "C", "C", "C", "C", "C", "C", "C", "C", "C", "C", "C", "C", "C", "C", "C", "C", "C", "C", "C", "C", "C", "C", "C", "C", "C", "C", "C", "C", "C", "C", "C", "C", "C", "C", "C", "C", "C", "C", "C", "C", "C", "C", "C", "C", "C", "C", "C", "C", "C", "C", "C", "C", "C", "C", "C", "C", "C", "C", "C", "C", "C", "C", "C", "C", "C", "C", "C", "C", "C", "C", "C", "C", "C", "C", "C", "C", "C", "C", "C", "C", "C", "C", "C", "C", "C", "C", "C", "C", "C", "C", "C", "C", "C", "Ti", "Ti", "Ge", "Ge", "Ge", "Ti", "Ge", "Ge", "Ti", "Ti", "Ge", "Ge", "Ge", "Ti", "Ge", "Ge", "Ti", "Ge", "Ge", "Ti", "Ge", "Ge", "Ti", "Ge", "Ge", "Ti", "Ge"], "cartesian_positions_angstrom": [[-2.586, -2.863, -12.608], [-6.306, -7.054, -12.165], [-4.984, -1.46, -11.87], [-3.843, -6.014, -11.507], [-2.473, -0.272, -11.334], [-1.213, -4.527, -10.982], [-3.88, -3.478, -10.284], [-6.362, -8.528, -9.889], [-1.692, -2.354, -9.765], [-3.813, -8.83, -9.539], [-4.777, -0.859, -9.291], [-2.516, -6.016, -9.243], [-5.067, -6.012, -9.158], [-3.771, -7.451, -8.055], [-6.291, -7.452, -8.044], [-3.796, -4.552, -8.009], [-1.198, -0.069, -8.007], [-3.811, -2.92, -7.973], [-3.706, -0.081, -7.939], [-1.281, -4.608, -7.913], [-1.295, -2.995, -7.91], [-2.516, -7.524, -7.194], [-2.463, -0.016, -7.188], [-5.023, -7.528, -7.19], [-4.995, -0.019, -7.137], [-2.539, -4.936, -7.114], [-5.056, -2.619, -7.118], [-5.047, -4.939, -7.109], [-2.544, -2.626, -7.11], [-2.52, -1.305, -6.266], [-2.524, -6.259, -6.269], [-5.035, -6.265, -6.261], [-5.011, -8.808, -6.252], [-5.032, -1.308, -6.243], [-2.506, -8.791, -6.251], [-5.036, -3.776, -6.129], [-2.546, -3.777, -6.127], [-1.258, -1.281, -5.364], [-3.779, -1.283, -5.353], [-3.765, -8.8, -5.359], [-3.776, -6.28, -5.363], [-6.285, -8.81, -5.373], [-6.295, -6.274, -5.366], [-1.267, -3.775, -5.284], [-3.783, -3.788, -5.275], [-1.252, -0.008, -4.471], [-3.777, -0.001, -4.47], [-6.291, -7.551, -4.47], [-3.772, -7.545, -4.46], [-1.264, -2.512, -4.431], [-1.261, -5.038, -4.439], [-3.784, -5.046, -4.427], [-3.776, -2.522, -4.431], [-5.036, -10.071, -3.561], [-5.036, -7.553, -3.561], [-5.036, -5.036, -3.561], [-2.518, -10.071, -3.561], [-2.518, -7.553, -3.561], [-2.518, -5.036, -3.561], [-2.518, -2.518, -3.561], [-5.036, -2.518, -3.561], [-5.036, -8.812, -2.67], [-5.036, -6.294, -2.67], [-5.036, -3.777, -2.67], [-2.518, -8.812, -2.67], [-2.518, -6.294, -2.67], [-2.518, -3.777, -2.67], [-2.518, -1.259, -2.67], [-5.036, -1.259, -2.67], [-1.259, -1.259, -1.78], [-3.777, -8.812, -1.78], [-3.777, -6.294, -1.78], [-3.777, -1.259, -1.78], [-6.294, -8.812, -1.78], [-6.294, -6.294, -1.78], [-1.259, -3.777, -1.78], [-3.777, -3.777, -1.78], [-3.777, -10.071, -0.89], [-3.777, -7.553, -0.89], [-3.777, -5.036, -0.89], [-3.777, 0.0, -0.89], [-6.294, -7.553, -0.89], [-6.294, -5.036, -0.89], [-1.259, -2.518, -0.89], [-3.777, -2.518, -0.89], [-5.036, -2.518, 0.0], [-2.518, -10.071, 0.0], [-2.518, -7.553, 0.0], [-2.518, -2.518, 0.0], [-5.036, -10.071, 0.0], [-5.036, -7.553, 0.0], [-5.036, -5.036, 0.0], [-2.518, -5.036, 0.0], [-5.036, -1.259, 0.89], [-2.518, -8.812, 0.89], [-2.518, -6.294, 0.89], [-2.518, -1.259, 0.89], [-5.036, -8.812, 0.89], [-5.036, -6.294, 0.89], [-5.036, -3.777, 0.89], [-2.518, -3.777, 0.89], [-3.777, -3.777, 1.78], [-3.777, -1.259, 1.78], [-6.294, -8.812, 1.78], [-1.259, -3.777, 1.78], [-1.259, -1.259, 1.78], [-3.777, -8.812, 1.78], [-3.777, -6.294, 1.78], [-6.294, -6.294, 1.78], [-3.777, -2.518, 2.67], [-6.294, -10.071, 2.67], [-6.294, -7.553, 2.67], [-1.259, -2.518, 2.67], [-3.777, -10.071, 2.67], [-3.777, -7.553, 2.67], [-3.777, -5.036, 2.67], [-1.259, -5.036, 2.67], [-2.518, -5.036, 3.561], [-2.518, -2.518, 3.561], [-5.036, -10.071, 3.561], [-5.036, -5.036, 3.561], [-5.036, -2.518, 3.561], [-2.518, -10.071, 3.561], [-2.518, -7.553, 3.561], [-5.036, -7.553, 3.561], [-5.043, -8.815, 4.438], [-2.51, -1.256, 4.44], [-2.52, -8.816, 4.438], [-5.043, -1.263, 4.44], [-2.526, -6.274, 4.46], [-5.04, -6.269, 4.462], [-2.518, -3.797, 4.463], [-5.037, -3.794, 4.462], [-6.299, -8.819, 5.313], [-1.258, -1.259, 5.331], [-3.778, -1.263, 5.312], [-3.782, -8.819, 5.309], [-6.3, -6.274, 5.353], [-3.777, -3.798, 5.354], [-3.78, -6.269, 5.361], [-1.26, -3.795, 5.373], [-3.776, -7.551, 6.173], [-6.3, -7.547, 6.171], [-3.781, -2.526, 6.188], [-1.261, -2.52, 6.186], [-6.299, -10.083, 6.211], [-1.26, -0.005, 6.226], [-3.779, -5.02, 6.331], [-1.259, -5.044, 6.342], [-2.518, -7.554, 7.02], [-5.037, -7.565, 7.014], [-2.527, -2.502, 7.042], [-5.034, -2.515, 7.044], [-7.544, -10.074, 7.122], [-5.049, -10.07, 7.122], [-2.532, -5.03, 7.276], [-5.028, -5.037, 7.278], [-5.049, -8.773, 7.949], [-2.512, -8.772, 7.944], [-5.039, -1.294, 7.972], [-2.526, -1.29, 7.978], [-5.039, -6.456, 8.078], [-2.532, -6.446, 8.088], [-2.534, -3.616, 8.097], [-5.027, -3.625, 8.108], [-3.779, -8.506, 8.765], [-1.266, -1.552, 8.794], [-6.295, -8.476, 8.814], [-6.307, -6.834, 8.851], [-3.787, -6.894, 8.866], [-3.781, -1.586, 8.864], [-1.26, -3.223, 8.869], [-3.78, -3.232, 8.942], [-2.525, -10.015, 9.95], [-5.02, -9.988, 10.055], [-1.452, -3.716, 10.753], [-6.187, -6.352, 10.731], [-3.846, -7.006, 10.892], [-3.815, -2.52, 11.11], [-1.196, -1.36, 11.817], [-6.364, -9.815, 12.317], [-2.538, -5.374, 12.468], [-3.787, -8.726, 13.006], [-4.982, -4.273, 12.803], [-2.596, -2.797, 13.543], [-6.311, -7.37, 13.675], [-5.048, -1.561, 14.127], [-3.868, -6.115, 14.461], [-2.581, -0.228, 14.662], [-1.35, -4.622, 15.033], [-2.548, -8.996, 15.33], [-3.906, -3.27, 15.725], [-5.117, -7.676, 16.022], [-1.378, -1.939, 16.281], [-2.534, -6.345, 16.704], [-3.85, -0.621, 16.987], [-5.114, -5.006, 17.293], [-3.843, -9.224, 17.649], [-2.548, -3.614, 17.889], [-6.306, -7.975, 18.361]]}, "structure_relaxed_in_r2scan": {"lattice_angstrom": [[-5.035, 0.0, 0.0], [-2.518, -10.071, 0.0], [2.481, 0.452, 31.106]], "species": ["Ge", "Ti", "Ge", "Ge", "Ti", "Ge", "Ti", "Ge", "Ge", "Ge", "Ti", "Ti", "Ti", "C", "C", "C", "C", "C", "C", "C", "C", "C", "C", "C", "C", "C", "C", "C", "C", "C", "C", "C", "C", "C", "C", "C", "C", "C", "C", "C", "C", "C", "C", "C", "C", "C", "C", "C", "C", "C", "C", "C", "C", "C", "C", "C", "C", "C", "C", "C", "C", "C", "C", "C", "C", "C", "C", "C", "C", "C", "C", "C", "C", "C", "C", "C", "C", "C", "C", "C", "C", "C", "C", "C", "C", "C", "C", "C", "C", "C", "C", "C", "C", "C", "C", "C", "C", "C", "C", "C", "C", "C", "C", "C", "C", "C", "C", "C", "C", "C", "C", "C", "C", "C", "C", "C", "C", "C", "C", "C", "C", "C", "C", "C", "C", "C", "C", "C", "C", "C", "C", "C", "C", "C", "C", "C", "C", "C", "C", "C", "C", "C", "C", "C", "C", "C", "C", "C", "C", "C", "C", "C", "C", "C", "C", "C", "C", "C", "C", "C", "C", "C", "C", "C", "C", "C", "C", "C", "C", "C", "C", "C", "C", "Ti", "Ti", "Ge", "Ge", "Ge", "Ti", "Ge", "Ge", "Ti", "Ti", "Ge", "Ge", "Ge", "Ti", "Ge", "Ge", "Ti", "Ge", "Ge", "Ti", "Ge", "Ge", "Ti", "Ge", "Ge", "Ti", "Ge"], "cartesian_positions_angstrom": [[-2.635, -2.888, -12.641], [-6.364, -7.094, -12.133], [-5.011, -1.466, -11.842], [-3.895, -6.029, -11.534], [-2.502, -0.332, -11.365], [-1.245, -4.612, -11.037], [-3.932, -3.459, -10.352], [-6.33, -8.63, -9.786], [-1.698, -2.477, -9.833], [-3.759, -8.858, -9.554], [-4.831, -1.01, -9.211], [-2.54, -6.048, -9.26], [-5.082, -6.038, -9.144], [-3.773, -7.46, -8.057], [-6.285, -7.47, -8.029], [-3.801, -4.566, -8.006], [-1.205, -0.081, -8.006], [-3.812, -2.932, -7.984], [-3.717, -0.061, -7.958], [-1.281, -4.622, -7.919], [-1.294, -2.993, -7.921], [-2.519, -7.531, -7.186], [-2.476, -0.02, -7.184], [-5.021, -7.53, -7.183], [-5.006, -0.004, -7.132], [-2.538, -4.939, -7.11], [-5.054, -2.617, -7.121], [-5.05, -4.937, -7.102], [-2.547, -2.622, -7.123], [-2.517, -1.306, -6.275], [-2.528, -6.262, -6.266], [-5.032, -6.264, -6.259], [-5.011, -8.81, -6.262], [-5.032, -1.3, -6.253], [-2.505, -8.796, -6.253], [-5.039, -3.774, -6.13], [-2.542, -3.775, -6.132], [-1.259, -1.275, -5.364], [-3.774, -1.281, -5.361], [-3.768, -8.803, -5.364], [-3.777, -6.279, -5.356], [-6.282, -8.806, -5.369], [-6.298, -6.278, -5.366], [-1.267, -3.776, -5.287], [-3.784, -3.778, -5.277], [-1.259, -0.001, -4.468], [-3.773, -0.003, -4.469], [-6.29, -7.547, -4.466], [-3.775, -7.548, -4.461], [-1.261, -2.514, -4.436], [-1.263, -5.04, -4.439], [-3.779, -5.039, -4.431], [-3.776, -2.515, -4.432], [-5.036, -10.071, -3.561], [-5.036, -7.553, -3.561], [-5.036, -5.036, -3.561], [-2.518, -10.071, -3.561], [-2.518, -7.553, -3.561], [-2.518, -5.036, -3.561], [-2.518, -2.518, -3.561], [-5.036, -2.518, -3.561], [-5.036, -8.812, -2.67], [-5.036, -6.294, -2.67], [-5.036, -3.777, -2.67], [-2.518, -8.812, -2.67], [-2.518, -6.294, -2.67], [-2.518, -3.777, -2.67], [-2.518, -1.259, -2.67], [-5.036, -1.259, -2.67], [-1.259, -1.259, -1.78], [-3.777, -8.812, -1.78], [-3.777, -6.294, -1.78], [-3.777, -1.259, -1.78], [-6.294, -8.812, -1.78], [-6.294, -6.294, -1.78], [-1.259, -3.777, -1.78], [-3.777, -3.777, -1.78], [-3.777, -10.071, -0.89], [-3.777, -7.553, -0.89], [-3.777, -5.036, -0.89], [-3.777, 0.0, -0.89], [-6.294, -7.553, -0.89], [-6.294, -5.036, -0.89], [-1.259, -2.518, -0.89], [-3.777, -2.518, -0.89], [-5.036, -2.518, 0.0], [-2.518, -10.071, 0.0], [-2.518, -7.553, 0.0], [-2.518, -2.518, 0.0], [-5.036, -10.071, 0.0], [-5.036, -7.553, 0.0], [-5.036, -5.036, 0.0], [-2.518, -5.036, 0.0], [-5.036, -1.259, 0.89], [-2.518, -8.812, 0.89], [-2.518, -6.294, 0.89], [-2.518, -1.259, 0.89], [-5.036, -8.812, 0.89], [-5.036, -6.294, 0.89], [-5.036, -3.777, 0.89], [-2.518, -3.777, 0.89], [-3.777, -3.777, 1.78], [-3.777, -1.259, 1.78], [-6.294, -8.812, 1.78], [-1.259, -3.777, 1.78], [-1.259, -1.259, 1.78], [-3.777, -8.812, 1.78], [-3.777, -6.294, 1.78], [-6.294, -6.294, 1.78], [-3.777, -2.518, 2.67], [-6.294, -10.071, 2.67], [-6.294, -7.553, 2.67], [-1.259, -2.518, 2.67], [-3.777, -10.071, 2.67], [-3.777, -7.553, 2.67], [-3.777, -5.036, 2.67], [-1.259, -5.036, 2.67], [-2.518, -5.036, 3.561], [-2.518, -2.518, 3.561], [-5.036, -10.071, 3.561], [-5.036, -5.036, 3.561], [-5.036, -2.518, 3.561], [-2.518, -10.071, 3.561], [-2.518, -7.553, 3.561], [-5.036, -7.553, 3.561], [-5.032, -8.82, 4.44], [-2.52, -1.253, 4.442], [-2.516, -8.82, 4.44], [-5.034, -1.253, 4.442], [-2.519, -6.274, 4.461], [-5.036, -6.274, 4.461], [-2.519, -3.795, 4.466], [-5.035, -3.795, 4.466], [-6.292, -8.819, 5.32], [-1.259, -1.253, 5.325], [-3.777, -1.255, 5.326], [-3.774, -8.817, 5.324], [-6.294, -6.273, 5.357], [-3.777, -3.795, 5.368], [-3.777, -6.266, 5.359], [-1.26, -3.791, 5.366], [-3.775, -7.548, 6.178], [-6.292, -7.551, 6.175], [-3.777, -2.516, 6.193], [-1.258, -2.514, 6.196], [-6.293, -10.074, 6.233], [-1.257, -0.002, 6.236], [-3.777, -5.032, 6.347], [-1.26, -5.032, 6.338], [-2.513, -7.56, 7.026], [-5.035, -7.559, 7.024], [-2.525, -2.505, 7.048], [-5.029, -2.508, 7.051], [-7.547, -10.078, 7.139], [-5.039, -10.075, 7.14], [-2.517, -5.028, 7.286], [-5.037, -5.032, 7.285], [-5.039, -8.764, 7.954], [-2.51, -8.766, 7.955], [-5.036, -1.305, 7.992], [-2.515, -1.303, 7.994], [-5.029, -6.436, 8.078], [-2.515, -6.432, 8.081], [-2.528, -3.628, 8.097], [-5.024, -3.635, 8.108], [-3.777, -8.488, 8.779], [-1.257, -1.557, 8.822], [-6.291, -8.471, 8.822], [-6.289, -6.826, 8.859], [-3.769, -6.868, 8.878], [-3.778, -1.586, 8.886], [-1.257, -3.237, 8.872], [-3.776, -3.246, 8.95], [-2.536, -9.993, 10.009], [-5.024, -10.004, 10.046], [-1.5, -3.784, 10.748], [-6.202, -6.387, 10.775], [-3.817, -7.047, 10.898], [-3.836, -2.587, 11.099], [-1.269, -1.372, 11.821], [-6.337, -9.73, 12.347], [-2.561, -5.342, 12.518], [-3.798, -8.737, 13.035], [-5.018, -4.169, 12.849], [-2.648, -2.761, 13.537], [-6.422, -7.346, 13.711], [-5.075, -1.502, 14.15], [-3.945, -6.089, 14.478], [-2.627, -0.224, 14.677], [-1.444, -4.647, 15.013], [-2.607, -8.99, 15.362], [-3.963, -3.274, 15.706], [-5.176, -7.73, 16.021], [-1.428, -1.955, 16.289], [-2.592, -6.409, 16.708], [-3.914, -0.617, 17.006], [-5.153, -5.097, 17.275], [-3.917, -9.286, 17.683], [-2.57, -3.718, 17.836], [-6.385, -8.087, 18.359]]}}], "notes_on_the_results": {"notes": ["the relaxation of cell 1 stopped before it had settled, so those values aren't a fully relaxed interface's", "the chemical potentials given are in the middle of the range that the two crystals allow; the search could add or remove atoms at those, as if from a reservoir, and the interface energy includes what that gained; had the two crystals been their only source, with pure elements left over, the same cells would give about 4.3 J/m², or less if those elements reacted in turn"]}, "run_times": ["structure search with the learned potential PET-MAD, 3 runs (194 to 200 atoms): 972 to 1,430 s each on 16 vCPUs (AMD EPYC).", "r²SCAN relaxation in our DFT code, 3 runs (194 to 200 atoms): 484 to 1,169 s each on 16 vCPUs (AMD EPYC, Intel Xeon).", "r²SCAN single point in our DFT code (195 atoms): 534 s on 16 vCPUs (AMD EPYC).", "r²SCAN single point in our DFT code, 2 runs (194 to 200 atoms): 137 to 147 s each on 16 vCPUs (AMD EPYC)."]}